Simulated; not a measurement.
{"formula": "HgCdS2", "space_group": "Pna2_1", "property": "second-order optical susceptibility", "method": {"name": "r²SCAN perturbation theory to third order, for the electrons at low frequency with the ions held, on the structure from r²SCAN+rVV10", "program": "The DFT code, with our own scripts for the figures over directions", "known_error": "The error of these figures isn't known, since our tests against measurement counted no such run."}, "notes": ["The response has local fields but no excitons, and keeps r²SCAN's own gap, which is about 0.7 eV on its k-mesh, though a mesh can miss the band edges.", "The values leave out spin–orbit coupling.", "The remaining notes are on the crystal's structure and ground state.", "Without spin–orbit coupling, a narrow gap in r²SCAN+rVV10 of a compound of Sb, Te, Hg or Tl can be too wide as well as too narrow."], "structure": {"cell": {"a": 7.2, "b": 8.304, "c": 6.777}, "sites": [["Hg", "4a", 0.0834, 0.1245, 0], ["Cd", "4a", 0.0838, 0.6245, 0.0002], ["S", "4a", 0.0821, 0.6237, 0.6261], ["S", "4a", 0.0844, 0.1269, 0.6224]], "relaxed_in": "r²SCAN+rVV10", "starting_structure": "a calculated one from the Alexandria database"}, "values": {"powder_d_pm_per_V": null, "largest_d_with_pump_and_harmonic_polarised_alike_pm_per_V": null}, "ground_state": {"method": "r²SCAN+rVV10", "program": "dft", "energy_above_hull_meV_per_atom": 25, "magnetic_order": "none"}, "notes_on_the_results": {"notes": ["This run failed a check, so its figures are only in these notes, as calculated, and aren't given as values. In r²SCAN+rVV10 the least direct gap is only 0.70 eV, just under our limit of 0.7 eV, below which a response of third order depends strongly on the gap, and may not be converged.", "d = χ⁽²⁾/2 in pm/V, with x, y and z along a, b and c: d₃₃ = −39.6, d₃₂ = +19.9, d₃₁ = +19.2, and symmetry gives the rest.", "Kurtz and Perry's root mean square over orientations, as for a powder, is 21.5 pm/V. With the pump and its harmonic polarised alike, d reaches 39.6 pm/V, along c.", "The electrons' refractive index at low frequency is 2.643 for light polarised along a, 2.635 along b and 2.649 along c. Miller's ratio, the powder's d over the cube of the mean susceptibility of 5.98, is 0.100 pm/V. The run bounds its own numerical error at 0.09 pm/V in an entry of d."]}, "run_times": {"this_property": ["r²SCAN DFPT Raman tensors and χ⁽²⁾ with their ground state (16 atoms, 48 k-points, 180-point k-mesh for the density and further k-points of its own for the field's response): 17 min on 16 vCPUs (Intel Xeon)."]}}